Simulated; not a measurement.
{"formula": "C4H7N5O", "space_group": "P-1", "property": "spin–orbit splittings at the band edges", "method": {"name": "r²SCAN with spin–orbit coupling", "program": "dft", "known_error": "In our tests on 11 semiconductors with no atom heavier than tellurium, r²SCAN's split-off energies were typically 5% under the measured ones (in Carrier and Wei, arXiv:cond-mat/0403409), while its gaps are usually too narrow, and its spin splittings have had only one test against measurement (Sakano et al., arXiv:1205.3005)."}, "notes": ["The bands, and so the gap, were made self-consistent with spin–orbit coupling, with no atom moved.", "The crystal has an inversion, which with time reversal keeps every level twofold, so no band's spins are split.", "Coordinates of k are in the reciprocal axes of the conventional cell.", "The remaining notes are on the crystal's structure and ground state.", "In a crystal of molecules, the gap in r²SCAN+rVV10 was typically 35 to 45% narrower than by G₀W₀ in our tests."], "structure": {"cell": {"a": 5.119, "b": 7.58, "c": 8.38, "alpha": 67.45, "beta": 86.64, "gamma": 71.29}, "sites": [["C", "2i", 0.0284, 0.1299, 0.1244], ["C", "2i", 0.1089, 0.215, 0.4998], ["C", "2i", 0.2201, 0.6877, 0.9127], ["C", "2i", 0.2299, 0.7797, 0.3415], ["H", "2i", 0.1902, 0.5663, 0.0267], ["H", "2i", 0.2368, 0.4289, 0.3247], ["H", "2i", 0.2525, 0.6424, 0.8024], ["H", "2i", 0.4026, 0.7223, 0.9354], ["H", "2i", 0.3868, 0.4072, 0.6524], ["H", "2i", 0.4541, 0.1874, 0.3684], ["H", "2i", 0.4801, 0.1735, 0.8311], ["O", "2i", 0.2204, 0.1156, 0.0308], ["N", "2i", 0.03, 0.9677, 0.2747], ["N", "2i", 0.1463, 0.6634, 0.4839], ["N", "2i", 0.1922, 0.0309, 0.6207], ["N", "2i", 0.2572, 0.2812, 0.3632], ["N", "2i", 0.4649, 0.7226, 0.2705]], "relaxed_in": "r²SCAN+rVV10", "starting_structure": "a measured one from the Crystallography Open Database"}, "values": {"r²SCAN_gap_without_the_coupling_eV": 2.92, "r²SCAN_gap_with_the_coupling_eV": 2.92, "valence_top_at": "zone-boundary point k = (0, 0.5, 0.5)", "conduction_bottom_at": "zone-boundary point k = (0.5, 0.5, 0)", "valence_spin_splitting_meV": 0, "valence_spin_splitting_coefficient_α_eV_Å": 0, "conduction_spin_splitting_meV": 0, "conduction_spin_splitting_coefficient_α_eV_Å": 0}, "ground_state": {"method": "r²SCAN+rVV10", "program": "dft", "energy_above_hull_meV_per_atom": 131, "magnetic_order": "none"}, "notes_on_the_results": {"notes": ["Without the coupling, neither edge is a threefold level that lies clear of the other bands, so no split-off energy is given."]}, "run_times": {"this_property": ["r²SCAN single point, 2 runs (34 atoms): 5 s (36 k-points) and 13 s (160 k-points) on 16 vCPUs (AMD EPYC).", "r²SCAN single point with band energies, 3 runs (34 atoms, 36 k-points): from 7 s (bands at 30 k-points) to 11 s (bands at 156 k-points) on 16 vCPUs (AMD EPYC), summing to 27 s.", "r²SCAN+SOC single point with band energies (34 atoms, 36 k-points, with a search for the band edges over many further k-points): 12 s on 16 vCPUs (AMD EPYC).", "Together these used 15 vCPU-minutes."]}}